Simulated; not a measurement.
{"formula": "Y2AgAu", "space_group": "P4/mmm", "property": "Bader charges", "method": {"name": "r²SCAN, with Bader's analysis of the density", "program": "our DFT code", "known_error": "In our tests on over 100 crystals, our DFT code's and VASP's mean charges of an element differed by 0.01 e in the median, and by about 0.3 e at most, in perchlorates, where our DFT code's match a calculation with all the electrons."}, "notes": ["A Bader charge is not an oxidation state: in a salt it's usually smaller, and in an alloy it also counts how the atoms share the space.", "Our own script averages the atoms' charges, and gives any maximum of the density on a bond between two like atoms of a non-metal or metalloid to those atoms.", "Electrons between the atoms, as in an electride, count as an atom's unless the density has a maximum there.", "The values leave out spin–orbit coupling."], "structure": {"cell": {"a": 5.091, "c": 3.603}, "sites": [["Y", "2e", 0, 0.5, 0.5], ["Ag", "1a", 0, 0, 0], ["Au", "1c", 0.5, 0.5, 0]], "relaxed_in": "r²SCAN", "starting_structure": "a calculated one from the Alexandria database"}, "values": {"mean_charges_e": {"Y": 1.67, "Ag": -1.43, "Au": -1.9}, "mean_basin_volumes_Å3": {"Y": 16.3, "Ag": 28.6, "Au": 32.1}}, "ground_state": {"method": "r²SCAN", "program": "our DFT code", "energy_above_hull_meV_per_atom": 12, "magnetic_order": "none"}, "run_times": {"this_property": ["Our DFT code, r²SCAN single point with Bader charges (4 atoms, 2,304 k-points): 30 s on 4 vCPUs (Intel Xeon)."]}}